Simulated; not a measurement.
{"formula": "LiCa3Bi2H", "space_group": "Pnma", "property": "relaxed structure and formation energy", "method": {"name": "r²SCAN+rVV10", "program": "our DFT code"}, "notes": ["A learned potential took the relaxation's first steps, and DFT finished it. No distortion of lower symmetry was looked for, except any that an order of spins or orbitals brings, so the crystal may be unstable against one.", "The values with spin–orbit coupling rest on a further run, with no atom moved. All the others leave it out. In our tests on six compounds, our DFT code and VASP differed by 0.01 eV per atom on average in the coupling's effect on the formation energy.", "The hull is built from a list of measured and predicted phases of these elements, in the same method. Most of those were relaxed by a learned potential and then loosely by DFT, which in a few left the potential's cell as it was.", "Without spin–orbit coupling, which lowers free atoms of Tl, Pb, Bi and Po, the cohesive energy is too high.", "A label such as Ca1 counts that element's sites, in the structure's order.", "The formation energy is relative to bcc Li, fcc Ca, rhombohedral Bi and H₂ molecules.", "Our list of phases has no other structure of this formula, so none was compared.", "Without spin–orbit coupling, the gap in r²SCAN+rVV10 of a compound of Pb, Bi or Po can be far wider than the real one, as it is in PbTe and Bi₂Te₃.", "With spin–orbit coupling a gap in r²SCAN+rVV10 is usually too narrow, so it needn't be nearer the real one than the gap without."], "structure": {"cell": {"a": 12.224, "b": 4.594, "c": 12.385}, "sites": [["Li", "4c", 0.1318, 0.25, 0.1374], ["Ca", "4c", 0.0593, 0.25, 0.375], ["Ca", "4c", 0.2216, 0.25, 0.7136], ["Ca", "4c", 0.3595, 0.25, 0.4363], ["Bi", "4c", 0.3171, 0.25, 0.012], ["Bi", "4c", 0.4868, 0.25, 0.6769], ["H", "4c", 0.2309, 0.25, 0.2803]], "relaxed_in": "r²SCAN+rVV10", "before_relaxation": {"source": "a guess, made by putting other elements into another crystal's structure, and relaxing or resizing it with learned potentials", "space_group": "Pnma", "cell": {"a": 12.286, "b": 4.616, "c": 12.518}, "sites": [["Li", "4c", 0.1298, 0.25, 0.1349], ["Ca", "4c", 0.0605, 0.25, 0.3746], ["Ca", "4c", 0.2211, 0.25, 0.7113], ["Ca", "4c", 0.3586, 0.25, 0.435], ["Bi", "4c", 0.317, 0.25, 0.0122], ["Bi", "4c", 0.4867, 0.25, 0.6772], ["H", "4c", 0.2322, 0.25, 0.2811]]}}, "values": {"formation_energy_eV_per_atom": -0.966, "energy_above_hull_meV_per_atom": 0, "cohesive_energy_eV_per_atom": 3.21, "band_gap_eV": 1.3, "gap_is_direct": false, "least_direct_gap_eV": 1.73, "density_g_per_cm3": 5.22, "volume_Å3_per_atom": 24.84, "magnetic_order": "none", "formation_energy_with_spin_orbit_eV_per_atom": -0.946, "band_gap_with_spin_orbit_eV": 0.94, "least_direct_gap_with_spin_orbit_eV": 1.37, "dimensions_of_bonding": 3, "is_polar": false, "nearest_neighbours_Å": {"Li–H": 2.14, "Ca–H": 2.4, "Li–Bi": 2.75}, "neighbours": {"Li": "1 H at 2.14 Å and 3 Bi (1 at 2.75 and 2 at 2.76 Å) [LiHBi₃, with angles of 90, 99, 113 and 122°]", "Ca1": "1 H at 2.40 Å, 1 Li at 3.07 Å and 5 Bi (2 at 3.23, 1 at 3.28 and 2 at 3.41 Å)", "Ca2": "2 H at 2.51 Å (133° apart), 2 Li at 3.06 Å and 4 Bi (1 at 3.18, 1 at 3.27 and 2 at 3.43 Å) [1 more Bi at 3.88 Å]", "Ca3": "1 H at 2.49 Å and 5 Bi (2 at 3.28, 2 at 3.29 and 1 at 3.36 Å)", "Bi1": "1 Li at 2.75 Å and 7 Ca at 3.23 to 3.43 Å [1 more Ca at 3.88 Å]", "Bi2": "2 Li at 2.76 Å (113° apart) and 7 Ca at 3.18 to 3.41 Å", "H": "1 Li at 2.14 Å and 4 Ca (1 at 2.40, 1 at 2.49 and 2 at 2.51 Å) [distorted HLiCa₄ trigonal bipyramid]"}, "shortest_distances_of_other_pairs_Å": {"Ca–Ca": 3.72}, "lowest_mixture_of_other_formulas": [{"formula": "Ca2BiH", "space_group": "P4/nmm", "share_of_atoms": 0.571, "formation_energy_eV_per_atom": -0.964, "structure_is_by_analogy": true}, {"formula": "LiCaBi", "space_group": "Pnma", "share_of_atoms": 0.429, "formation_energy_eV_per_atom": -0.968, "structure_is_from": "the Materials Project"}], "energy_above_that_mixture_meV_per_atom": 0}, "notes_on_the_results": {"notes": ["The relaxed crystal is itself among the listed phases, one built by analogy with a form of LiCa₃As₂H.", "No moments survive from a start with parallel spins.", "The band gap is indirect, from Γ to a point near k = (0, 0.43, 0). The least direct gap lies at Γ. Here k is in the reciprocal axes of the conventional cell."], "on_the_method": {"known_error": "On compounds with a large volume per atom in our tests, it missed measured formation enthalpies by 0.06 eV per atom and volumes by 1.7% on average. Its competing phases and elements may have used any of our builds. Put on one zero, their energies agreed within 0.13 meV per atom in nine of ten, but about one magnetic run in fifty ended in another state."}}, "run_times": {"relaxation_and_ground_state": ["The learned potential PET-MAD, first guess at the structure, which DFT may not use (28 atoms): 19 s on 4 vCPUs (AMD EPYC).", "Our DFT code, r²SCAN+rVV10 single point, 2 runs (28 atoms): 16 s (72 k-points) and 21 s (12 k-points, spin-polarised) on 16 vCPUs (Intel Xeon).", "Our DFT code, r²SCAN+rVV10 single point (28 atoms, 12 k-points): 28 s on 4 vCPUs (Intel Xeon).", "Our DFT code, r²SCAN+rVV10 relaxation (28 atoms, 12 k-points, 5 steps): 22 s on 16 vCPUs (Intel Xeon).", "Our DFT code, r²SCAN+rVV10 single point with band energies, 2 runs (28 atoms, 12 k-points): 18 s (bands at 46 k-points) and 18 s (bands at 15 k-points) on 16 vCPUs.", "Our DFT code, r²SCAN+rVV10+SOC single point with band energies, 2 runs (28 atoms, 12 k-points): 41 s (with a search for the band edges over many further k-points) and 42 s (bands at 11 k-points) on 16 vCPUs (Intel Xeon).", "Together these used 51 vCPU-minutes."]}}